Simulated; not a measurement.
{"material": "HfO2 with Y on 12.5% of the cation sites and compensating vacancies on 3.12% of the O sites, as a (111) film at 0% biaxial strain", "series": ["HfO2 with 2n Y on cation sites and n anion vacancies, in a cell of 32 formula units, as a (111) film at 0% strain: the number n changes", "Fluorite oxides with 4 Y on cation sites and 2 anion vacancies, in a cell of 32 formula units, as a (111) film at 0% strain: the host changes", "HfO2 with 4 X on cation sites and 2 anion vacancies, in a cell of 32 formula units, as a (111) film at 0% strain: the element X changes", "HfO2 with 4 Y on cation sites and 2 anion vacancies, in a cell of 32 formula units, as a (111) film: the strain changes"], "method": "Plane-wave PAW DFT in our DFT code, with static nuclei, in a neutral periodic cell of 32 formula units, Hf28Y4O62. Structures were searched with the learned potential PET-MAD, which also proposed the steps, and relaxed on r²SCAN+rVV10's forces at the k-point (¼, ¼, ¼). Values in r²SCAN, PBEsol and LDA are each relaxed again in that functional, on its own lattice, and HSE06's are single points on the r²SCAN+rVV10 structures. Energies, gaps and charges are taken on four k-points that include Γ, after a search for lower electronic states, which also tries spin in the main method, and in the others if the gap is narrow. A gap is between the last filled and the first empty level there, a defect's included. The smooth cutoff is centred at 570 eV, or 510 eV in HSE06. The film is a bulk cell with no surfaces, whose plane is held at this strain from the same composition's stress-free polar phase (positive is tensile). It can stretch and shear out of that plane. The polar phase's long axis is a, its polar and spacer layers alternate along b, and its polar axis is c. Space groups are those of the pure oxides. The starting state was tested for a plateau by relaxing its atoms further, towards 0.001 eV/Å, and then its cell if they moved, and any fall of over 0.5 meV per formula unit was kept. The reversed states and any minimum on a route weren't tested so. The cations are in one fixed quasi-random arrangement. Coordinations are Hoppe's effective ones, with their weighted bond lengths. The dopants' and vacancies' sites aren't searched again in the reversed state, so it can differ in energy. Uniform reversal is a climbing elastic band on which the rows of anions along c are held in step, as is the ions' net shift along a and b. The atoms are otherwise free. A barrier is its top over the starting state. That top wasn't tested for a second unstable direction, so a lower way may lie beside it. The polarisation is half the charge that a reversal moves along c, by Berry phases. Those phases, and the images' and the reversed state's energies, are at (¼, ¼, ¼). The steepest slope is the field along c at which the band's own path would run downhill throughout. Nothing is relaxed in a field, so it only estimates the intrinsic coercive field. Real films switch by nuclei and moving walls, at lower fields. The free path holds no atoms, and its barrier depends on the cell's size. It was searched with PET-MAD, on which its way between the saddles rests. The other methods have only the saddle that is highest in the main one.", "known_errors": ["The checks against measurements give mean differences, for r²SCAN+rVV10 unless another method is named. Our marks were set beforehand. A value's is in brackets, and changes between compositions or stresses have to be within 50% of their size, with 80% going the right way.", "The polarisation by the tetragonal route, against spontaneous ones inferred from Y-doped HfO2 films: 12% off on 3 values (mark 20%). This met our marks.", "That polarisation, against √3 times the remanent one of (111) HfO2 films with Ce, Y or Zr: 2.1 times as large on 5 values (mark 20%); the changes are 46% off; 2 of 2 go the right way. This missed our marks. A remanent value counts only the part of a film that is polar and switches.", "The steepest slope of a uniform reversal's energy against its polarisation, on the route where it's least, against the coercive fields along c of (111) HfO2 films with Ce, Y or Zr: 7.7 times as large on 5 values (mark 50%). This missed our marks. Films switch by nuclei and moving walls.", "Barriers have no measured values. Other dopants weren't checked, nor the effects of vacancies or strain.", "VASP's r²SCAN+rVV10 differs by 4% on 22 barriers (of 74 meV per formula unit on average).", "In undoped crystals, on 24 barriers (of 106 meV per formula unit on average), the differences from the RPA are 5% for r²SCAN+rVV10, 7% for r²SCAN, 5% for PBEsol, 9% for LDA and 12% for HSE06.", "The free path is searched twice, the second time harder, and the lower sound one is kept. ", "Our DFT code warns that the Berry phases' mesh is coarse, but 2×2×4 k-points changed 15 polarisations by 0.3% at most.", "Another quasi-random arrangement of the dopants changed 48 uniform barriers by 11% on average, and 37 meV per formula unit at most."], "doubts": ["Some of these results are doubtful; see the notes after them."], "starting_state": {"r²SCAN+rVV10": {"a_b_c_A": [5.236, 5.066, 5.115], "angles_deg": [89.8, 90.0, 90.0], "volume_per_cation_site_A3": 33.92, "by_element": {"Y": {"coordination": 6.8, "bond_A": 2.286, "bader_charge_e": 2.25}, "Hf": {"coordination": 6.5, "bond_A": 2.125, "bader_charge_e": 2.72}, "O": {"coordination": 3.4, "bond_A": 2.138, "bader_charge_e": -1.38}}, "mean_anion_shifts_from_fluorite_A": {"tetragonal_along_a": 0.307, "polar_along_c": 0.239, "antipolar_along_c": 0.237}, "mean_stress_in_the_plane_GPa": 0.5}, "gap_eV": {"r²SCAN+rVV10": 4.28, "HSE06": 5.42}}, "uniform_reversal": {"by the tetragonal structure": {"motion": "The threefold oxygens go back through their fluorite sites, and the same layers end polar.", "barrier_meV_per_formula_unit": {"r²SCAN+rVV10": 40.6, "r²SCAN": 44.4, "PBEsol": 37.3, "HSE06": 39.8}, "polarisation_uC_per_cm2": {"r²SCAN+rVV10": 37.4, "r²SCAN": 36.9, "PBEsol": 38.0}, "steepest_slope_as_a_field_there_and_back_MV_per_cm": {"r²SCAN+rVV10": [15.1, 8.5], "r²SCAN": [15.8, 7.7], "PBEsol": [14.1, 8.3]}, "reversed_state's_energy_meV_per_formula_unit": {"r²SCAN+rVV10": 35.8, "r²SCAN": 36.0, "PBEsol": 32.8}, "r²SCAN+rVV10": {"tetragonal_minimum": "a distorted one, in which only 43% of the Hf and Zr that could have eight bonds keep them", "polarisation_normal_to_the_film_uC_per_cm2": 21.7, "anions'_mean_travel_against_the_cations_A": 0.411, "effective_charge_of_an_anion_over_that_travel_e": -1.99, "images": {"charge_switched_uC_per_cm2": [0.0, 4.9, 11.6, 20.0, 27.4, 34.1, 39.6, 44.8, 50.8, 56.7, 63.0, 69.7, 74.8], "energy_meV_per_formula_unit": [0.0, 9.1, 29.7, 40.6, 34.4, 22.7, 16.1, 20.8, 30.9, 38.1, 40.3, 38.5, 35.8], "largest_force_left_eV_per_A": 0.05}}, "top": {"r²SCAN+rVV10": {"a_b_c_A": [5.193, 5.078, 5.103], "angles_deg": [89.8, 90.6, 90.3], "volume_per_cation_site_A3": 33.64, "by_element": {"Y": {"coordination": 6.9, "bond_A": 2.287, "bader_charge_e": 2.25}, "Hf": {"coordination": 6.4, "bond_A": 2.125, "bader_charge_e": 2.73}, "O": {"coordination": 3.3, "bond_A": 2.139, "bader_charge_e": -1.38}}, "mean_anion_shifts_from_fluorite_A": {"tetragonal_along_a": 0.244, "polar_along_c": 0.118, "antipolar_along_c": 0.097}, "mean_stress_in_the_plane_GPa": -1.0}, "gap_eV": {"r²SCAN+rVV10": 4.6, "HSE06": 5.75}}}, "with the layers changing roles": {"motion": "The spacer layers turn polar as the polar ones turn into spacers. Halfway is the Pbcn structure, or the tetragonal one where the antipolar shift vanishes.", "barrier_meV_per_formula_unit": {"r²SCAN+rVV10": 49.9, "r²SCAN": 49.1, "PBEsol": 46.9, "LDA": 47.0, "HSE06": 48.2}, "polarisation_uC_per_cm2": {"r²SCAN+rVV10": 43.0, "r²SCAN": 41.4, "PBEsol": 42.5, "LDA": 43.3}, "steepest_slope_as_a_field_there_and_back_MV_per_cm": {"r²SCAN+rVV10": [9.1, 3.3], "r²SCAN": [9.5, 3.4], "PBEsol": [8.5, 2.8], "LDA": [7.7, 2.3]}, "reversed_state's_energy_meV_per_formula_unit": {"r²SCAN+rVV10": 41.5, "r²SCAN": 40.3, "PBEsol": 40.9, "LDA": 44.1}, "antipolar_shift_near_halfway_A": {"r²SCAN+rVV10": 0.04, "r²SCAN": 0.05, "PBEsol": 0.04, "LDA": 0.03}, "r²SCAN+rVV10": {"polarisation_normal_to_the_film_uC_per_cm2": 25.0, "anions'_mean_travel_against_the_cations_A": 0.479, "effective_charge_of_an_anion_over_that_travel_e": -1.96, "images": {"charge_switched_uC_per_cm2": [0.0, 5.2, 11.2, 17.7, 23.8, 29.4, 34.5, 42.0, 50.2, 59.2, 68.1, 78.0, 86.1], "energy_meV_per_formula_unit": [0.0, 5.0, 16.1, 26.9, 32.5, 34.3, 34.3, 35.0, 40.3, 47.1, 49.8, 45.6, 41.5], "largest_force_left_eV_per_A": 0.05}}, "top": {"r²SCAN+rVV10": {"a_b_c_A": [5.227, 5.085, 5.082], "angles_deg": [90.0, 90.5, 89.9], "volume_per_cation_site_A3": 33.77, "by_element": {"Y": {"coordination": 6.8, "bond_A": 2.281, "bader_charge_e": 2.25}, "Hf": {"coordination": 6.4, "bond_A": 2.121, "bader_charge_e": 2.73}, "O": {"coordination": 3.3, "bond_A": 2.137, "bader_charge_e": -1.38}}, "mean_anion_shifts_from_fluorite_A": {"tetragonal_along_a": 0.269, "polar_along_c": -0.132, "antipolar_along_c": 0.138}, "mean_stress_in_the_plane_GPa": -1.0}, "gap_eV": {"r²SCAN+rVV10": 4.38, "HSE06": 5.5}}}, "across the cation planes": {"motion": "The threefold oxygens go on through a plane of cations, by the Pbcm structure. That moves charge the opposite way to the other two routes.", "barrier_meV_per_formula_unit": {"r²SCAN+rVV10": 184.2, "r²SCAN": 192.7, "PBEsol": 179.1, "LDA": 180.1, "HSE06": 206.1}, "polarisation_uC_per_cm2": {"r²SCAN+rVV10": 70.3, "r²SCAN": 70.5, "PBEsol": 70.0, "LDA": 71.0}, "steepest_slope_as_a_field_there_and_back_MV_per_cm": {"r²SCAN+rVV10": [23.6, 29.6], "r²SCAN": [24.7, 30.2], "PBEsol": [25.1, 30.6], "LDA": [25.1, 29.5]}, "reversed_state's_energy_meV_per_formula_unit": {"r²SCAN+rVV10": 21.8, "r²SCAN": 22.4, "PBEsol": 19.9, "LDA": 20.0}, "r²SCAN+rVV10": {"polarisation_normal_to_the_film_uC_per_cm2": 40.8, "anions'_mean_travel_against_the_cations_A": 0.762, "effective_charge_of_an_anion_over_that_travel_e": -2.02, "images": {"charge_switched_uC_per_cm2": [0.0, 6.5, 15.2, 27.5, 44.7, 68.4, 94.2, 115.1, 126.1, 133.5, 140.7], "energy_meV_per_formula_unit": [0.0, 9.1, 49.5, 103.0, 157.9, 184.0, 160.7, 117.9, 81.0, 35.4, 21.8], "largest_force_left_eV_per_A": 0.07}}, "top": {"r²SCAN+rVV10": {"a_b_c_A": [5.253, 5.032, 5.065], "angles_deg": [90.8, 90.4, 90.2], "volume_per_cation_site_A3": 33.46, "by_element": {"Y": {"coordination": 6.5, "bond_A": 2.281, "bader_charge_e": 2.24}, "Hf": {"coordination": 6.2, "bond_A": 2.117, "bader_charge_e": 2.71}, "O": {"coordination": 3.1, "bond_A": 2.122, "bader_charge_e": -1.37}}, "mean_anion_shifts_from_fluorite_A": {"tetragonal_along_a": 0.338, "polar_along_c": 0.605, "antipolar_along_c": 0.603}, "mean_stress_in_the_plane_GPa": 1.2}, "gap_eV": {"r²SCAN+rVV10": 3.89, "HSE06": 4.98}}}}, "easiest_uniform_route": {"r²SCAN+rVV10": "by the tetragonal structure", "r²SCAN": "by the tetragonal structure", "PBEsol": "by the tetragonal structure", "HSE06": "by the tetragonal structure"}, "lowest_free_path_found": {"search": "PET-MAD relaxed 14 paths, towards 3 reversed states. The one that was kept, by its r²SCAN+rVV10 top, began as the route by the tetragonal structure, taken as a moving front. It has 2 high summits in PET-MAD, of which r²SCAN+rVV10 refined 1.", "barrier_meV_per_formula_unit": {"r²SCAN+rVV10": 36.6, "r²SCAN": 37.2, "PBEsol": 33.8, "LDA": 31.5, "HSE06": 34.5}, "r²SCAN+rVV10": {"barrier_eV_per_cell": 1.17, "barrier_over_the_lowest_uniform_one": 0.9, "rows_of_oxygen_at_the_top": {"under a fifth of the way": 0, "on their way": 1, "over four fifths of the way": 7}}, "top": {"r²SCAN+rVV10": {"a_b_c_A": [5.223, 5.073, 5.1], "angles_deg": [89.9, 90.3, 90.1], "volume_per_cation_site_A3": 33.78, "by_element": {"Y": {"coordination": 6.8, "bond_A": 2.279, "bader_charge_e": 2.25}, "Hf": {"coordination": 6.5, "bond_A": 2.127, "bader_charge_e": 2.73}, "O": {"coordination": 3.3, "bond_A": 2.141, "bader_charge_e": -1.38}}, "mean_anion_shifts_from_fluorite_A": {"tetragonal_along_a": 0.264, "polar_along_c": -0.13, "antipolar_along_c": -0.125}, "mean_stress_in_the_plane_GPa": -0.1}, "gap_eV": {"r²SCAN+rVV10": 4.52, "HSE06": 5.66}}}, "changes": {"from": "HfO2 with Y on 12.5% of the cation sites and compensating vacancies on 3.12% of the O sites, stress-free", "the barrier to uniform reversal by the tetragonal structure, in meV per formula unit": {"r²SCAN+rVV10": 1.6, "r²SCAN": 3.1, "PBEsol": 1.4, "HSE06": 3.4, "methods_agree_on_the_sign": "too close to tell among these, but there is no value in LDA", "note": "The other case's record lists a doubt on this."}, "the barrier to uniform reversal with the layers changing roles, in meV per formula unit": {"r²SCAN+rVV10": 0.6, "r²SCAN": 0.3, "PBEsol": 0.7, "LDA": 0.6, "HSE06": 2.3, "methods_agree_on_the_sign": "too close to tell"}, "the barrier to uniform reversal across the cation planes, in meV per formula unit": {"r²SCAN+rVV10": 2.5, "r²SCAN": 2.7, "PBEsol": 2.4, "LDA": 2.7, "HSE06": 2.0, "methods_agree_on_the_sign": "too close to tell"}, "the barrier on the lowest free path found, in meV per formula unit": {"r²SCAN+rVV10": 0.9, "r²SCAN": 1.1, "PBEsol": 0.9, "LDA": 0.6, "HSE06": 1.9, "methods_agree_on_the_sign": "too close to tell", "note": "The two paths differ in kind, as only one has its rows in step at its top."}, "the polarisation that reverses by the tetragonal structure, in μC/cm²": {"r²SCAN+rVV10": 0.0, "r²SCAN": 0.2, "PBEsol": 0.1, "methods_agree_on_the_sign": "too close to tell among these, but there is no value in LDA", "note": "The other case's record lists a doubt on this."}, "the polarisation that reverses across the cation planes, in μC/cm²": {"r²SCAN+rVV10": 0.1, "r²SCAN": 0.0, "PBEsol": 0.1, "LDA": 0.1, "methods_agree_on_the_sign": "too close to tell"}}, "r²SCAN+rVV10_structure_at_the_top_by_the_tetragonal_structure": {"cell_A": [[10.386, 0.042, -0.011], [-0.102, 10.156, -0.011], [-0.102, 0.042, 10.205]], "fractional_positions": {"Y": "0.0009 0.9987 0.0081; 0.2433 0.5212 0.2723; 0.4982 0.5036 0.5156; 0.4921 0.7558 0.7575", "Hf": "0.0172 0.0082 0.4988; 0.9920 0.2539 0.2500; 0.9893 0.2563 0.7626; 0.0074 0.5084 0.0132; 0.0014 0.5050 0.5084; 0.9892 0.7465 0.2570; 0.9902 0.7434 0.7610; 0.2386 0.0098 0.2490; 0.2352 0.9954 0.7538; 0.2459 0.2348 0.9839; 0.2604 0.2471 0.4974; 0.2355 0.5083 0.7528; 0.2610 0.7444 0.0084; 0.2409 0.7527 0.5234; 0.5058 0.0132 0.0086; 0.5189 0.0177 0.5258; 0.5108 0.2386 0.2702; 0.4891 0.2544 0.7654; 0.5144 0.5091 0.0029; 0.5067 0.7417 0.2480; 0.7488 0.0001 0.2568; 0.7587 0.9937 0.7545; 0.7576 0.2448 0.0064; 0.7688 0.2400 0.5059; 0.7393 0.5004 0.2652; 0.7429 0.5072 0.7623; 0.7487 0.7547 0.9992; 0.7467 0.7504 0.5055", "O": "0.1434 0.1353 0.1230; 0.1147 0.1422 0.3727; 0.1578 0.1207 0.6175; 0.1123 0.1282 0.8662; 0.1078 0.3822 0.1429; 0.1501 0.3946 0.4152; 0.0811 0.3874 0.6515; 0.1552 0.3799 0.8890; 0.1355 0.6454 0.1321; 0.1024 0.6451 0.3945; 0.1291 0.6317 0.6376; 0.1072 0.6260 0.8859; 0.0925 0.8901 0.1710; 0.1768 0.9053 0.4110; 0.0967 0.8764 0.6462; 0.1533 0.8725 0.8936; 0.3919 0.1487 0.1230; 0.3752 0.0962 0.3767; 0.4097 0.1486 0.6154; 0.3552 0.1147 0.8655; 0.3894 0.3596 0.3734; 0.3332 0.3679 0.6526; 0.4078 0.3544 0.9300; 0.3969 0.6122 0.1348; 0.3644 0.6815 0.3860; 0.3672 0.6273 0.6371; 0.3552 0.6102 0.8915; 0.3474 0.8653 0.1692; 0.3567 0.8933 0.6241; 0.3991 0.8702 0.9163; 0.6452 0.1348 0.1427; 0.6250 0.1221 0.3900; 0.6513 0.1362 0.6406; 0.6009 0.1485 0.8958; 0.5676 0.3979 0.1689; 0.6534 0.3691 0.4087; 0.5828 0.4037 0.6903; 0.6693 0.4018 0.9286; 0.6471 0.6350 0.1305; 0.6095 0.6219 0.3710; 0.6469 0.6339 0.6288; 0.6153 0.6371 0.8832; 0.5946 0.8934 0.1488; 0.6278 0.8727 0.3953; 0.6117 0.8940 0.6477; 0.6522 0.9018 0.9045; 0.8871 0.1174 0.1435; 0.8680 0.1122 0.3875; 0.9073 0.1111 0.6363; 0.8519 0.1241 0.8809; 0.8344 0.3570 0.1579; 0.9062 0.3617 0.3997; 0.8300 0.3540 0.6590; 0.9118 0.3621 0.9099; 0.8969 0.5995 0.1580; 0.8504 0.6130 0.4031; 0.8929 0.6031 0.6563; 0.8595 0.6174 0.9043; 0.8405 0.8551 0.1506; 0.9036 0.8654 0.3992; 0.8486 0.8542 0.6460; 0.8896 0.8629 0.8860"}}, "notes_on_the_results": {"doubts": ["In LDA, the reversed state of the route by the tetragonal structure relaxed to a structure nearer to the cubic phase. It ended 0.31 Å rms from the pure cubic phase, with 2 atoms over 0.7 Å from its sites, and 17% of the way to the polar phase."]}, "run_times": ["tighter r²SCAN+rVV10 relaxations of the phases in our DFT code, 6 runs (94 atoms): 49 to 347 s each on 8 vCPUs (AMD EPYC, AMD EPYC 9755, Intel Xeon).", "one route's r²SCAN+rVV10 relaxations and elastic bands in our DFT code, with starts and steps from PET-MAD, 4 runs (94 atoms): 580 to 1,946 s each on 8 vCPUs (AMD EPYC 9755).", "a search for paths with PET-MAD, and its r²SCAN+rVV10 saddles in our DFT code, 2 runs (94 atoms): 1,139 to 2,203 s each on 16 vCPUs (AMD EPYC 9755).", "r²SCAN+rVV10 single points in our DFT code, with a search for lower electronic states and Bader charges (94 atoms): 2,032 s on 8 vCPUs (Intel Xeon).", "the phases, bands and saddle relaxed again in r²SCAN, in our DFT code, with steps from PET-MAD, 2 runs (94 atoms): 385 to 2,248 s each on 8 vCPUs (AMD EPYC, AMD EPYC 9755).", "tighter r²SCAN relaxations of the phases in our DFT code, 2 runs (94 atoms): 77 to 288 s each on 8 vCPUs (AMD EPYC 9755, Intel Xeon).", "r²SCAN single points in our DFT code, with a search for lower electronic states (94 atoms): 653 s on 8 vCPUs (AMD EPYC).", "the phases, bands and saddle relaxed again in PBEsol, in our DFT code, with steps from PET-MAD, 2 runs (94 atoms): 340 to 1,729 s each on 8 vCPUs (AMD EPYC, AMD EPYC 9755).", "tighter PBEsol relaxations of the phases in our DFT code, 2 runs (94 atoms): 58 to 274 s each on 8 vCPUs (AMD EPYC 9755, Intel Xeon).", "PBEsol single points in our DFT code, with a search for lower electronic states (94 atoms): 184 s on 8 vCPUs (AMD EPYC).", "the phases, bands and saddle relaxed again in LDA, in our DFT code, with steps from PET-MAD, 2 runs (94 atoms): 407 to 1,544 s each on 8 vCPUs (AMD EPYC, AMD EPYC 9755).", "tighter LDA relaxations of the phases in our DFT code, 2 runs (94 atoms): 50 to 236 s each on 8 vCPUs (AMD EPYC 9755, Intel Xeon).", "LDA single points in our DFT code, with a search for lower electronic states (94 atoms): 151 s on 8 vCPUs (AMD EPYC).", "HSE06 single points in our DFT code, with a search for lower electronic states, 3 runs (94 atoms): 14 to 80 s each on one H100.", "r²SCAN+rVV10 single points in our DFT code, with a search for lower electronic states and Berry phases (94 atoms): 3,086 s on 8 vCPUs (AMD EPYC 9755).", "r²SCAN single points in our DFT code, with a search for lower electronic states and Berry phases (94 atoms): 2,486 s on 8 vCPUs (AMD EPYC 9755).", "PBEsol single points in our DFT code, with a search for lower electronic states and Berry phases (94 atoms): 812 s on 8 vCPUs (AMD EPYC 9755).", "LDA single points in our DFT code, with a search for lower electronic states and Berry phases (94 atoms): 394 s on 8 vCPUs (AMD EPYC 9755)."]}